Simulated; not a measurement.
{"formula": "VCoIr6", "space_group": "P4/mmm", "property": "electric field gradients and quadrupole couplings", "method": {"name": "r²SCAN", "program": "dft", "known_error": "These runs use the DFT code's usual PAW data, as the ground state did."}, "notes": ["The gradients are for atoms at rest. Vzz is the tensor's principal value of largest size. A coupling is the size of eQVzz/h, for the isotope's tabulated quadrupole moment Q (Stone, IAEA, INDC(NDS)-0833, 2021). A site's number counts its element's sites in the structure's order.", "Spin–orbit coupling is left out, which can move the gradients at and beside Ir. In our tests it moved some heavy elements' by next to nothing, and Bi's in Bi₂Se₃ by over half.", "The gradients are those of the magnetic state, whose order, uneven filling of the orbitals or slight distortion can give a site a gradient or an asymmetry that the structure's symmetry forbids. Where it makes a site's atoms differ, the largest is given. An NQR line leaves out the hyperfine field of that order, which would split it.", "The remaining notes are on the crystal's structure and ground state.", "r²SCAN puts the magnetic metals Cr, Fe and Co too low in energy beside many of their compounds, so one that has been made can seem unstable, most of all where that element is among its competing phases.", "r²SCAN can give a metal moments that are too large, or that the real one lacks, and can choose the wrong order."], "caution": "Some of these results are doubtful; see the notes after them.", "values": {"sites": {"V": {"Vzz_1e21_V_per_m2": -0.43, "asymmetry": 0.0, "isotope": "51V", "quadrupole_coupling_size_MHz": 0.54, "highest_NQR_line_MHz": 0.116}, "Co": {"Vzz_1e21_V_per_m2": -0.44, "asymmetry": 0.0, "isotope": "59Co", "quadrupole_coupling_size_MHz": 4.49, "highest_NQR_line_MHz": 0.963}, "Ir1": {"Vzz_1e21_V_per_m2": -7.17, "asymmetry": 0.06, "Vzz_axis": "along c", "isotope": "191Ir", "quadrupole_coupling_size_MHz": 142, "highest_NQR_line_MHz": 70.8}, "Ir2": {"Vzz_1e21_V_per_m2": -6.02, "asymmetry": 0.23, "Vzz_axis": "at right angles to c", "isotope": "191Ir", "quadrupole_coupling_size_MHz": 119, "highest_NQR_line_MHz": 60.0}}}, "structure": {"cell": {"a": 5.372, "c": 3.798}, "sites": [["V", "1a", 0, 0, 0], ["Co", "1c", 0.5, 0.5, 0], ["Ir", "2f", 0, 0.5, 0], ["Ir", "4k", 0.25, 0.25, 0.5]], "relaxed_in": "r²SCAN", "starting_structure": "a calculated one from the Alexandria database"}, "ground_state": {"method": "r²SCAN", "program": "dft", "energy_above_hull_meV_per_atom": 30, "magnetic_order": "antiferromagnetic"}, "notes_on_the_results": {"notes": ["By Löwdin's projections in the DFT code, Ir1's d orbitals hold 7.91 electrons, and dxy + dx²−y² − (dxz + dyz)/2 − dz² is +0.06, with z along the axis of Vzz; Ir2's d orbitals hold 7.91 electrons, and dxy + dx²−y² − (dxz + dyz)/2 − dz² is +0.07, with z along the axis of Vzz. These counts move charge from anions to cations, so they compare only between sites with like neighbours, and to about 0.03 electron. A positive imbalance makes Vzz more positive, but uneven p orbitals, which aren't counted, often outweigh it.", "The gradient at Ir1 and Ir2 is less sure than the known error says.", "At V and Co, a coarser mesh of k-points may change the gradient by up to a quarter, or by 0.04 × 10²¹ V/m² where it is small."]}, "run_times": {"this_property": ["r²SCAN single point with electric field gradients (16 atoms, 864 k-points, spin-polarised): 95 s on 16 vCPUs (Intel Xeon).", "r²SCAN single point with electric field gradients on a coarser k-mesh as a check (16 atoms, 8×8×8 k-mesh, spin-polarised): 4.8 min on 4 vCPUs (Intel Xeon).", "r²SCAN single point (16 atoms, 8×8×8 k-mesh, spin-polarised): 40 s on 16 vCPUs (AMD EPYC).", "Together these used 55 vCPU-minutes."]}}